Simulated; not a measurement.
{"molecule": "SiH2(PMe3)", "what": "The cross section and rate for the ionisation of dihydrido(trimethylphosphine)silicon by electrons, with its polarisability, in the gas", "formula": "C3H11PSi", "ligands": {"PMe3": "trimethylphosphine"}, "about": "Each species is calculated as one molecule in vacuum, in its lowest form found. Molecules are chosen to fill series, and some have never been made.", "series": ["The ions of MH2(PMe3), in the gas", "The ions of SiH2L (L neutral), in the gas"], "method": {"structure": "The lowest form found of the neutral, a singlet, from starts that the learned potential OrbMol-v2 proposed. It was relaxed in ωB97X-D3(BJ), in PySCF.", "cross_section": "The binary-encounter-Bethe (BEB) model of Kim and Rudd (Phys. Rev. A 50, 3954), a formula with no fitted constant, on the binding and kinetic energies of Hartree–Fock orbitals from PySCF 2.15.1. Those are in def2-TZVP. The level with the largest share (96%) of the orbital that ωB97X-D3(BJ)'s ion lacks is moved to ωB97M-V's vertical ionisation energy, as is any that lies above that, and the others keep Hartree–Fock's energies, which are often too deep. The rates depend strongly on those levels, so they're rougher than the peak. It's the total over all the ions that a collision gives, but leaves out excitation followed by autoionisation. Orbitals of like energies are listed together. Atoms beyond Ne have that basis uncontracted, and SBKJC core potentials, after Huo and Kim (Chem. Phys. Lett. 319, 576). Ionisation from those cores is left out.", "on_G₀W₀'s_levels": "The same sum, on ωB97X-D3(BJ)'s orbitals in that basis, with their binding energies from PySCF's G₀W₀ (density-fitted, by analytic continuation), and with no level moved. Each estimates a band of the photoelectron spectrum, without spin–orbit coupling, though beyond about 20 eV a real band often breaks up into satellites. Levels that DFT puts deeper than 40 eV only keep DFT's energies, and are marked so. A level's make-up is Löwdin's, in the free atoms' orbitals.", "dipole_and_polarisability": "ωB97M-V without its VV10 term, in PySCF, with all electrons in x2c-TZVPPall and diffuse functions. The polarisability is the electronic part alone, from the dipole in small static fields."}, "checks_against_measurements": ["On 13 measured peak cross sections of main-group molecules (etchants, CO2 and halides of Si, Ga, Ge and Sn), BEB on Hartree–Fock's levels is off by a mean of 1.54 Å² (20.6%), and it misses the limits that were set beforehand (20% in values, 50% in their differences, and 85% of those with the right sign). Its mean signed error is -9.8%, and its largest is 3.71 Å². Its differences between related molecules are 38% off, and 10 of the 11 that are clearly not zero have the right sign. On those 13, BEB on G₀W₀'s levels is off by 22.7%, and misses the limits too. On 7 more (alcohols, oxides of nitrogen and C2H2), which are too few to judge, the two are off by 12.5% and 20.6%, or 16.1% and 19.5% with a rough value for SiMe4.", "The rates, and the cross sections away from the peak, aren't checked.", "On 240 measured photoelectron bands up to 20 eV, of 50 small closed-shell molecules with no metal (matched in order), G₀W₀ is off by a mean of 0.24 eV (1.6%) and at most 1.0 eV, which passes the limit of 3% that was set beforehand. On 58 measured first bands of closed shells, many with heavy atoms, G₀W₀ is off by a mean of 0.15 eV (1.3%) and at most 0.5 eV, which passes the limit of 3% that was set beforehand. Radicals' aren't checked.", "On 16 measured polarisabilities (of hydrides, halides, three metallocenes and OsO4), ωB97M-V is off by a mean of 0.31 Å³ (3.6%), which passes the limit of 6% that was set beforehand, as do its trends. It had no case like this one, so this counts as unchecked."], "vertical_ionisation_energy_eV": {"ωB97M-V": 7.37, "PBE0-D3(BJ)": 7.21, "r²SCAN-D4": 7.17, "B2GP-PLYP-D3(BJ)": 7.24, "CCSD(T)": 7.36}, "Hartree–Fock_orbitals_[binding_eV,kinetic_eV,electrons]": [[7.4, 11.5, 2, "moved to the ionisation energy"], [10.8, 19.7, 2], [11.3, 14.9, 2], [13.6, 28.8, 4], [15.3, 27.6, 2], [15.9, 26.2, 4], [16.3, 19.9, 2], [16.7, 23.9, 4], [17.9, 16.7, 2], [21.1, 19.3, 2], [26.3, 33.6, 4], [28.9, 24.2, 2], [306.1, 435.9, 6]], "BEB_cross_section_Å²": {"8 eV": 0.302, "10 eV": 1.25, "12 eV": 2.29, "15 eV": 4.15, "20 eV": 7.78, "30 eV": 12.9, "50 eV": 16.5, "70 eV": 16.8, "100 eV": 15.8, "200 eV": 11.9, "500 eV": 6.75, "1000 eV": 4.03}, "its_peak": {"eV": 64, "Å²": 16.8}, "BEB_rate_coefficient_for_Maxwellian_electrons_m³_per_s": {"kT = 2 eV": {"value": 1.4e-15, "with_the_methods'_highest_and_lowest_ionisation_energies": [1.4e-15, 1.5e-15]}, "kT = 3 eV": {"value": 7.1e-15, "with_the_methods'_highest_and_lowest_ionisation_energies": [7.1e-15, 7.7e-15]}, "kT = 5 eV": {"value": 3.3e-14, "with_the_methods'_highest_and_lowest_ionisation_energies": [3.3e-14, 3.5e-14]}, "kT = 10 eV": {"value": 1.4e-13, "with_the_methods'_highest_and_lowest_ionisation_energies": [1.4e-13, 1.4e-13]}}, "on_G₀W₀'s_levels": {"G₀W₀_levels_[binding_eV,kinetic_eV,electrons,make-up]": [[7.4, 12.2, 2, "63% Si 3p, 23% Si 3s"], [10.2, 19.9, 2, "32% P 3p, 25% H 1s"], [10.6, 15.2, 2, "58% H 1s, 35% Si 3p"], [12.7, 29.4, 4, "60% C 2p"], [14.4, 28.3, 2, "59% C 2p, 39% H 1s"], [14.9, 26.7, 4, "60% C 2p, 36% H 1s"], [15.1, 20.2, 2, "39% C 2p, 38% H 1s"], [15.6, 24.1, 4, "57% C 2p, 29% H 1s"], [16.3, 16.8, 2, "32% C 2p, 26% H 1s"], [18.8, 20.2, 2, "27% C 2p, 23% P 3s"], [23.2, 34.4, 4, "52% C 2s, 35% H 1s"], [25.1, 23.7, 2, "40% C 2s, 25% P 3s"], [280.1, 435.5, 6, "99% C 1s", "DFT's"]], "BEB_cross_section_Å²": {"8 eV": 0.259, "10 eV": 1.17, "12 eV": 2.43, "15 eV": 4.57, "20 eV": 8.95, "30 eV": 14.6, "50 eV": 18.3, "70 eV": 18.5, "100 eV": 17.3, "200 eV": 13.0, "500 eV": 7.3, "1000 eV": 4.35}, "its_peak": {"eV": 62, "Å²": 18.6}, "BEB_rate_coefficient_for_Maxwellian_electrons_m³_per_s": {"kT = 2 eV": 1.4e-15, "kT = 3 eV": 7.6e-15, "kT = 5 eV": 3.7e-14, "kT = 10 eV": 1.6e-13}, "agreement": "Its first level, at 7.43 eV, is 1% above ωB97M-V's vertical ionisation energy. Its peak is 11% above that on Hartree–Fock's levels, and its rate at kT = 3 eV is 7% above theirs."}, "in_ωB97M-V": {"dipole_moment_D": 5.28, "mean_polarisability_Å³": 15.8}, "atoms_in_ωB97X-D3(BJ)_Å": "Si 0.000 0.000 0.000; H -0.917 1.156 -0.397; H 0.284 -0.450 -1.432; C 3.323 0.617 -0.223; P 1.714 1.452 -0.260; C 1.769 2.463 -1.766; C 1.789 2.659 1.091; H 4.152 1.335 -0.313; H 3.369 -0.102 -1.054; H 3.416 0.061 0.721; H 2.646 3.129 -1.777; H 1.799 1.795 -2.638; H 0.848 3.060 -1.823; H 1.867 2.121 2.047; H 2.645 3.340 0.978; H 0.856 3.242 1.099", "run_times": ["ωB97X-D3(BJ) relaxations of a neutral species, with its vibrations, and its single points in four functionals and with spin–orbit coupling, and its ions at that structure, its Hartree–Fock orbitals and its dipole in small fields, in PySCF (16 atoms): 471 s on 4 vCPUs (AMD EPYC).", "ωB97X-D3(BJ) single points of a neutral and its cation, with the neutral's Hartree–Fock orbitals and G0W0 levels, in PySCF (16 atoms): 85 s on 4 vCPUs (AMD EPYC)."]}